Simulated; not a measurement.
{"formula": "Sr2AuP", "space_group": "P2_1/m", "property": "lattice thermal conductivity", "of": {"temperature_K": 300}, "method": {"name": "the phonons' Boltzmann equation with three-phonon, four-phonon and isotope scattering, and wave-like tunnelling between branches, on forces from r²SCAN+rVV10", "program": "The DFT code, phono3py 4.13 and FourPhonon 1.3, with our own scripts for the force constants", "known_error": "In our test of r²SCAN near 300 K on 44 crystals that are bonded in three dimensions, it lay typically 13% above single crystals' measured values and 50% above polycrystals', and one in ten was off by a factor of 2."}, "notes": ["The crystal is taken as perfectly ordered, and any mixing of its elements on one kind of site, as in a solid solution, would usually lower the conductivity, and greatly if their masses differ widely.", "The conductivity is a mean over directions, for the perfect lattice as it is at 0 K, whether or not that survives to this temperature.", "The force constants were fitted to the forces in 178 randomly displaced supercells, with Born charges found by perturbation theory with r²SCAN.", "The strongest bonds set the cubic forces' share, which says little of a loosely held atom.", "The carriers' medians are weighted by the heat that each mode carries, and that of the free path needn't be the product of the other two. These medians follow whichever modes still carry the heat, so more scattering can raise them.", "Branches are counted from the lowest at each wavevector.", "The phonons' mesh has 1,485 wavevectors, and a listed mode's share of the heat is that of all its equivalent wavevectors together. The modes nearest Γ also stand for the longer waves that the mesh misses, so their shares, and those of the lowest frequencies, depend on the mesh.", "Tunnelling between branches is in the conductivity, and is left out of the shares of the heat and of the medians.", "An element's sites are numbered in the order in which the structure lists them.", "Wavevectors q are in the reciprocal axes of the conventional cell.", "The values leave out spin–orbit coupling."], "caution": "The crystal's structure or ground state is in some doubt; see the notes after the results.", "structure": {"cell": {"a": 6.126, "b": 4.659, "c": 8.18, "beta": 109.82}, "sites": [["Sr", "2e", 0.2263, 0.25, 0.4338], ["Sr", "2e", 0.2398, 0.25, 0.9323], ["Au", "2e", 0.6841, 0.25, 0.7945], ["P", "2e", 0.6745, 0.25, 0.295]], "relaxed_in": "r²SCAN+rVV10", "starting_structure": "a calculated one from the Alexandria database"}, "values": {"conductivity_W_per_m_K": 2.0, "conductivity_by_axis_W_per_m_K": {"a": 2.0, "b": 2.0, "c": 2.0}, "principal_conductivities_W_per_m_K": [1.9, 2.0, 2.0], "isotopically_pure_conductivity_W_per_m_K": 2.0, "conductivity_in_100_nm_grains_W_per_m_K": 1.3, "conductivity_by_axis_within_one_100_nm_grain_W_per_m_K": {"a": 1.3, "b": 1.4, "c": 1.4}, "frequency_below_which_heat_is_carried_in_100_nm_grains_cm-1": {"50%": 40, "90%": 140}, "percent_of_heat_by_the_lowest_three_branches_in_100_nm_grains": 61, "lattice_thermal_diffusivity_mm2_per_s": 1.4, "isochoric_heat_capacity_MJ_per_m3_K": 1.46, "heat_carriers": {"median_free_path_nm": 33, "median_speed_km_per_s": 1.8, "median_lifetime_ps": 16, "percent_of_heat_capacity_that_carries_half_the_heat": 0.85}, "frequency_below_which_heat_is_carried_cm-1": {"50%": 31, "90%": 124}, "percent_of_heat_by_frequency_cm-1": {"0 to 20": 30, "20 to 40": 35, "40 to 60": 13, "60 to 80": 1, "80 to 100": 4, "100 to 120": 6, "120 to 140": 4, "140 to 160": 3, "over 160": 4}, "percent_of_heat_by_branch": {"1": 28, "2": 22, "3": 23, "4": 3, "5": 1, "6": 1, "7 to 24": 21}, "modes_that_carry_the_most_heat": [{"branch": 3, "at": "q = (0, 0, 1/9)", "equivalent_wavevectors": 2, "frequency_cm-1": 18, "speed_km_per_s": 3.6, "lifetime_ps": 92, "percent_of_heat": 2.9}, {"branch": 3, "at": "q = (0, 1/15, 0)", "equivalent_wavevectors": 2, "frequency_cm-1": 16, "speed_km_per_s": 3.2, "lifetime_ps": 99, "percent_of_heat": 2.5}, {"branch": 3, "at": "q = (1/11, 1/15, 0)", "equivalent_wavevectors": 4, "frequency_cm-1": 25, "speed_km_per_s": 3.2, "lifetime_ps": 53, "percent_of_heat": 2.3}, {"branch": 1, "at": "q = (0, 1/15, 0)", "equivalent_wavevectors": 2, "frequency_cm-1": 9, "speed_km_per_s": 1.9, "lifetime_ps": 250, "percent_of_heat": 2.3}, {"branch": 3, "at": "q = (1/11, 0, −1/9)", "equivalent_wavevectors": 2, "frequency_cm-1": 20, "speed_km_per_s": 3.4, "lifetime_ps": 71, "percent_of_heat": 2.1}, {"branch": 1, "at": "q = (0, 0, 1/9)", "equivalent_wavevectors": 2, "frequency_cm-1": 10, "speed_km_per_s": 2.3, "lifetime_ps": 140, "percent_of_heat": 1.7}, {"branch": 2, "at": "q = (1/11, 0, 0)", "equivalent_wavevectors": 2, "frequency_cm-1": 10, "speed_km_per_s": 1.8, "lifetime_ps": 200, "percent_of_heat": 1.6}, {"branch": 1, "at": "q = (1/11, 0, 0)", "equivalent_wavevectors": 2, "frequency_cm-1": 9, "speed_km_per_s": 1.7, "lifetime_ps": 230, "percent_of_heat": 1.6}], "heat_capacity_weighted_anharmonic_linewidth_percent_of_frequency": 2.0, "cubic_forces_at_classical_thermal_displacements_percent_of_harmonic": 19, "four_phonon_percent_of_heat_carrying_phonons_scattering": 8, "tunnelling_percent_of_conductivity": 5}, "ground_state": {"method": "r²SCAN+rVV10", "program": "dft", "energy_above_hull_meV_per_atom": 37, "magnetic_order": "none"}, "notes_on_the_results": {"notes": ["The direction of the lowest principal value lies 27° from the normal to b and c.", "The conductivity would be 8% higher without four-phonon scattering, and unchanged in the relaxation-time approximation.", "Our own correction for the longest sound waves, which phono3py's mesh samples poorly, gives 12% of the conductivity.", "The grains' walls are taken to scatter every phonon. The conductivity in grains includes 0.11 W/(m K) of tunnelling, which was calculated again with the walls' scattering added to the modes' widths. The values by axis within one grain include tunnelling.", "Tunnelling isn't calculated again for the mean values without four-phonon scattering and with one isotope of each element, but is held at 0.11 W/(m K).", "By the fitted force constants, the lowest optical mode at Γ is 45 cm⁻¹, moving the atoms mostly along b, with 83% of its kinetic energy on Au and 15% on Sr; and the lowest mode of the waves that double the cell, at q = (1/2, 0, 0), is 30 cm⁻¹, moving the atoms mostly along b, with 70% of its kinetic energy on Au and 26% on Sr (15% on Sr1 and 12% on Sr2). Under 40 cm⁻¹ the fit can be off by tens of cm⁻¹, and can hide a weak instability. A mode can be low because its atoms are heavy, so these shares needn't show which atom is held most loosely.", "A separate calculation of its harmonic spectrum, by frozen waves, found no imaginary mode at its own wavevectors.", "The remaining notes are on the crystal's structure and ground state.", "An estimate puts this formula's other structure higher. It rests on a stored DFT result in the DFT code's r²SCAN, shifted by a fit to the scale of the DFT code's r²SCAN+rVV10. Only the shift depends on a structure that a learned potential relaxed.", "At its size, the gap in r²SCAN+rVV10 is typically 20 to 40% too narrow, by our tests, and can be under half the real one."]}, "run_times": {"this_property": ["Drawing of randomly displaced supercells: 1 s on 4 vCPUs (AMD EPYC).", "r²SCAN+rVV10 single point, 166 runs: from 7 s (32 atoms, 2×2×2 k-mesh) to 20 s (40 atoms, 8 k-points) on 16 vCPUs, summing to 33 min.", "r²SCAN+rVV10 single point, 16 runs: from 18 s (24 atoms, 8 k-points) to 27 s (32 atoms, 6 k-points) on 4 vCPUs (AMD EPYC), summing to 5.5 min.", "r²SCAN DFPT permittivity and Born charges with their ground state (8 atoms, 100 k-points, 420-point k-mesh for the density and further k-points of its own for the field's response): 93 s on 16 vCPUs (AMD EPYC).", "phono3py and FourPhonon, phonon Boltzmann transport with three-phonon scattering and randomly sampled four-phonon processes, after a fit of force constants to given forces (8 atoms, 1,485 three-phonon q-points): 4.7 min on 16 vCPUs (AMD EPYC).", "Together these used 11 vCPU-hours."]}}